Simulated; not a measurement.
{"formula": "Cs2NaFeH6", "space_group": "P-3m1", "property": "magnetic ground state among collinear orders", "method": {"name": "r²SCAN", "program": "dft", "known_error": "On insulators without a U in our tests, it told rightly whether a magnet has a net moment or is an antiferromagnet in 124 of 135, missed measured ordered moments by 0.4 μB on average, and gave an order to 9 of 22 that really have none. Its competing phases and elements may have used any of our builds. Put on one zero, their energies agreed within 0.13 meV per atom in nine of ten, but about one magnetic run in fifty ended in another state."}, "notes": ["The moments are spins alone, and a site's is that within a sphere whose radius is about 0.4 of its atom's shortest bond.", "r²SCAN puts the magnetic metals Cr, Fe and Co too low in energy beside many of their compounds, so this crystal's energy above the hull may be too high."], "caution": "Some of these results are doubtful; see the notes after them.", "values": {"magnetic_order": "antiferromagnetic", "kind_of_order_is_decided_in_this_method": false, "net_moment_μB_per_formula_unit": 0.0, "site_moments_μB": {"Fe": [0.89, -0.89]}, "list_of_orders_from_another_structure_or_filling": [{"order": "the ground state's order (spins opposed in all of the Fe–Fe pairs at 5.49 Å and 2/3 at 6.25 Å)", "energy_meV_per_magnetic_atom": -298}, {"order": "spins opposed in none of the Fe–Fe pairs at 5.49 Å and 2/3 at 6.25 Å", "energy_meV_per_magnetic_atom": -298}, {"order": "parallel spins", "energy_meV_per_magnetic_atom": 0}, {"order": "spins opposed in all of the Fe–Fe pairs at 5.49 Å and none at 6.25 Å", "energy_meV_per_magnetic_atom": 0.5}]}, "structure": {"cell": {"a": 6.245, "c": 5.502}, "sites": [["Cs", "2d", "1/3", "2/3", 0.2948], ["Na", "1a", 0, 0, 0], ["Fe", "1b", 0, 0, 0.5], ["H", "6i", 0.1223, 0.8777, 0.6706]], "relaxed_in": "r²SCAN", "starting_structure": "a guess, made by putting other elements into another crystal's structure, and relaxing or resizing it with learned potentials"}, "ground_state": {"method": "r²SCAN", "program": "dft", "energy_above_hull_meV_per_atom": 1}, "notes_on_the_results": {"notes": ["By their coarse meshes of k-points, the list's energies can be several meV off.", "The magnetic order is undecided, since the lowest states are too close to rank with confidence. One of them has a net moment of 1.0 μB per formula unit, and the values are for another. Spins are opposed in all of the Fe–Fe pairs at 5.50 Å and in 2/3 at 6.24 Å. The spins form alternating (011) layers, 3.9 Å apart.", "This is the lowest state found from nine collinear starts. The list's distances and energies, per Fe, are from rougher runs with fewer k-points, on the structure to which parallel spins first relaxed. With the two compared states relaxed and with the full k-points, this state lies 0.5 meV per Fe below parallel spins. The list leaves out the state without moments, which lies at +525. In the list, the states at 0 and +0.5 are metals.", "Parallel spins gain 314 meV per Fe by a distortion that changes the crystal's symmetry, to which an opposed order led, and the comparison allows for that.", "In its magnetic order, a distortion strains the crystal by up to 0.3% and shifts atoms by up to 0.04 Å, which is averaged out in the structure that is given.", "The list is from before parallel spins gained 314 meV per Fe, so its differences hold much of that gain, and aren't couplings of the spins.", "Without a U, the gap in r²SCAN of a compound with moments on an open d shell can be several times too narrow."]}}